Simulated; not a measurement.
{"formula": "Co4Ga3Al", "space_group": "P4/mmm", "property": "electric field gradients and quadrupole couplings", "method": {"name": "r²SCAN", "program": "dft", "known_error": "In our tests on 74 crystals, none a known magnet or with a U, 83 quadrupole couplings lay typically 10% from the measured ones, but small ones can be far off, and in four salts with nearly degenerate d orbitals Fe's Mössbauer splittings were mostly 1.6 to 3 times too large."}, "notes": ["The gradients are for atoms at rest. Vzz is the tensor's principal value of largest size. A coupling is the size of eQVzz/h, for the isotope's tabulated quadrupole moment Q (Stone, IAEA, INDC(NDS)-0833, 2021). A site's number counts its element's sites in the structure's order.", "The gradients are those of the magnetic state, whose order, uneven filling of the orbitals or slight distortion can give a site a gradient or an asymmetry that the structure's symmetry forbids. Where it makes a site's atoms differ, the largest is given. An NQR line leaves out the hyperfine field of that order, which would split it.", "The remaining notes are on the crystal's structure and ground state.", "r²SCAN can give a metal moments that are too large, or that the real one lacks, and can choose the wrong order."], "values": {"sites": {"Co1": {"Vzz_1e21_V_per_m2": -1.38, "asymmetry": 0.0, "isotope": "59Co", "quadrupole_coupling_size_MHz": 14.0, "highest_NQR_line_MHz": 3.0}, "Co2": {"Vzz_1e21_V_per_m2": -1.17, "asymmetry": 0.0, "isotope": "59Co", "quadrupole_coupling_size_MHz": 11.9, "highest_NQR_line_MHz": 2.55}, "Ga1": {"Vzz_1e21_V_per_m2": 0.7, "asymmetry": 0.0, "isotope": "69Ga", "quadrupole_coupling_size_MHz": 2.88, "highest_NQR_line_MHz": 1.44}, "Ga2": {"Vzz_1e21_V_per_m2": 0.15, "asymmetry": 0.0, "isotope": "69Ga", "quadrupole_coupling_size_MHz": 0.618, "highest_NQR_line_MHz": 0.309}, "Al": {"Vzz_1e21_V_per_m2": 0.57, "asymmetry": 0.0, "Vzz_axis": "along c", "isotope": "27Al", "quadrupole_coupling_size_MHz": 2.03, "highest_NQR_line_MHz": 0.608}}}, "structure": {"cell": {"a": 2.872, "c": 11.195}, "sites": [["Co", "2g", 0, 0, 0.1257], ["Co", "2g", 0, 0, 0.3747], ["Ga", "1c", 0.5, 0.5, 0], ["Ga", "2h", 0.5, 0.5, 0.2513], ["Al", "1d", 0.5, 0.5, 0.5]], "relaxed_in": "r²SCAN", "starting_structure": "a calculated one from the Alexandria database"}, "ground_state": {"method": "r²SCAN", "program": "dft", "energy_above_hull_meV_per_atom": 0, "magnetic_order": "antiferromagnetic"}, "notes_on_the_results": {"notes": ["By Löwdin's projections, Al's p orbital along the axis of Vzz holds 0.77 electrons, and the two across it 0.81 each on average. These counts move charge from anions to cations, so they compare only between sites with like neighbours, and to about 0.03 electron. In our tests an imbalance of under 0.2 electron followed the gradient poorly.", "At Co1, Co2, Ga1 and Ga2, a coarser mesh of k-points may change the gradient by up to a quarter, or by 0.04 × 10²¹ V/m² where it is small."]}, "run_times": {"this_property": ["r²SCAN single point with electric field gradients, 2 runs (8 atoms, spin-polarised): 54 s (1,936 k-points) and 1.7 min (4,000 k-points) on 16 vCPUs (AMD EPYC).", "r²SCAN single point (8 atoms, 1,152 k-points, spin-polarised): 2.5 min on 4 vCPUs (AMD EPYC).", "Together these used 51 vCPU-minutes."]}}